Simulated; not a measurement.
{"formula": "HfSnO4", "space_group": "Cmmm", "property": "point defect", "of": {"defect": "O vacancy", "site": ["O", "4i", 0, 0.3062, 0]}, "method": {"name": "DD-RSH-CAM supercell at one k-point, with the atoms held where r²SCAN left them after a search in PBEsol, and corrected for its size", "program": "VASP 6.6.1, with our DFT code for the band gap and the permittivities, and pydefect 0.10.1 for the correction", "known_error": "Seven anion vacancies' levels were 0.2 eV from measured ones on average."}, "notes": ["Charges from +2 to −2 were calculated, in a supercell of 72 atoms whose images lie 9.6 Å apart. There, at one mean-value k-point, away from Γ, VASP relaxed twelve defect structures with PBEsol, and then, with r²SCAN, the best at each charge that the defect held. A relaxation stops, often at its first step in the second functional, once it is predicted to gain under 4 meV more in the first or 8 meV in the second, and that gain is counted. One that runs out of steps may have up to 50 meV left. The size correction (after Kumagai and Oba) uses a static permittivity of 14.2 to 17.7 by axis. Of two sites it is on the one that is lowest at a charge of +2, by 0.19 eV in PBEsol. Its other charges were started only there, and on another site its levels may differ.", "The remaining notes are on the crystal's structure and ground state.", "The gap in r²SCAN is typically 20 to 30% too narrow, by our tests."], "caution": "Some of these results are doubtful; see the notes after them.", "structure": {"cell": {"a": 6.779, "b": 6.831, "c": 3.201}, "sites": [["Hf", "2a", 0, 0, 0], ["Sn", "2c", 0.5, 0, 0.5], ["O", "4h", 0.1957, 0, 0.5], ["O", "4i", 0, 0.3062, 0]], "relaxed_in": "r²SCAN", "starting_structure": "a calculated one, made by putting other elements into a structure from the Materials Project or the Crystallography Open Database and relaxing it with the learned potential PET-OMat"}, "values": {"host_band_gap_eV": 5.41, "stable_charges": [2, 0, -1, -2], "further_charges_may_be_stable": true, "transition_levels": [{"charges": "+2/0", "above_valence_band_eV": 3.52, "below_conduction_band_eV": 1.88}, {"charges": "0/-1", "above_valence_band_eV": 5.04, "below_conduction_band_eV": 0.37}, {"charges": "-1/-2", "above_valence_band_eV": 5.1, "below_conduction_band_eV": 0.3}]}, "ground_state": {"method": "r²SCAN", "program": "our DFT code", "energy_above_hull_meV_per_atom": 26, "magnetic_order": "none"}, "notes_on_the_results": {"notes": ["VASP then ran DD-RSH-CAM on five of the defect's structures and on the perfect cell, with the atoms held. Those are the states that were stable in r²SCAN or might become so, and the hybrid hasn't tested any other charge. The valence-band top is the perfect cell's highest level, moved by r²SCAN's step from its k-point to the true top, and the gap of 5.4 eV is DD-RSH-CAM's by our DFT code. These values leave out spin–orbit coupling, which hardly changes the ground state's gap. DD-RSH-CAM's share of exact exchange falls from 100% at short range to 24% at long range, which is the inverse of the crystal's electronic permittivity, and is half way between at 0.3 Å. Where a band edge is made of d levels whose shell isn't full, DD-RSH-CAM's gap can be far too wide: by 1 to 3 eV in the monoxides from MnO to NiO (Liu et al., 2020, J. Phys.: Condens. Matter 32, 015502). In our tests it is 0.7 eV too wide in TiO₂, whose shell is empty, and in LiCoO₂, whose cobalt has no moment, it is 6.5 eV where HSE06 gives 4.2.", "As the Fermi level rises through the gap, the defect's charge goes from +2 to 0, then −1, then −2. (+2/0) lies 3.52 eV above the valence-band top and 1.88 eV below the conduction-band bottom. It takes more than one electron at once, but there the charge +1 lies 0.00 eV higher, so near that a negative U isn't shown. (0/−1) lies 5.04 eV above the valence-band top and 0.37 eV below the conduction-band bottom. (−1/−2) lies 5.10 eV above the valence-band top and 0.30 eV below the conduction-band bottom.", "Counting from the valence-band top, the study from r²SCAN's energies, in HSE06's gap of 4.1 eV, has (+2/+1) at 2.48 eV; (+1/0) at 2.50 eV; (0/−1) at 4.05 eV. That puts (+2/+1) 1.64 eV, (+1/0) 1.62 eV and (0/−1) 0.06 eV below HSE06's conduction-band bottom.", "At a charge of +2, its 2 nearest Sn (at first 2.08 Å away) move about 0.25 Å outwards, and its nearest Hf (at first 2.09 Å away) moves about 0.25 Å outwards. At a charge of 0, its 2 nearest Sn (at first 2.08 Å away) move about 0.15 Å inwards, and its nearest Hf (at first 2.09 Å away) moves about 0.2 Å outwards. At a charge of −1, with one unpaired electron and 55% of the atoms' spin on two Sn, its 2 nearest Sn (at first 2.08 Å away) move about 0.2 Å inwards, and its nearest Hf (at first 2.09 Å away) moves about 0.15 Å outwards. At a charge of −2, its 2 nearest Sn (at first 2.08 Å away) move about 0.25 Å inwards, and its nearest Hf (at first 2.09 Å away) moves about 0.1 Å outwards.", "The charge −1 is stable by only 0.03 eV, which is within this method's error, so it may not be stable at all."]}, "run_times": {"this_property": ["Our DFT code, r²SCAN DFPT permittivity and Born charges with their ground state (6 atoms, 128 k-points, further k-points of its own for the field's response): 17 s on 4 vCPUs (Intel Xeon Platinum 8488C).", "Our DFT code, RPA@r²SCAN dielectric matrix at one q-point with its ground state (6 atoms, 8 k-points, 665 empty bands, 150 eV screening cutoff): 9 s on 4 vCPUs (AMD EPYC).", "Our DFT code, DD-RSH-CAM single point (6 atoms, 64 k-points): 15 s on 16 vCPUs (AMD EPYC).", "Our DFT code, r²SCAN single point (6 atoms, 128 k-points): 15 s on 4 vCPUs (AMD EPYC 7R43).", "Our DFT code, HSE06 single point (6 atoms, 64 k-points): 5 s on 16 vCPUs (AMD EPYC).", "Our DFT code, r²SCAN single point with band energies (6 atoms, 250 k-points, bands at 4 k-points): 7 s on 4 vCPUs (Intel Xeon Platinum 8488C).", "Our DFT code, r²SCAN DFPT Γ-point phonons, permittivity and Born charges with their ground state (6 atoms, 128 k-points, further k-points of its own for the field's response): 26 s on 4 vCPUs (Intel Xeon 6975P-C).", "pydefect, finite-size charge corrections, 18 runs: 2 to 4 s each on 4 vCPUs, summing to 44 s.", "Its runs, timed or not, include those on the perfect crystal, and the semilocal search for the defect's structures."]}}